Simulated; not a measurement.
{"formula": "ErZrSb", "space_group": "I4/mmm", "property": "surface energy and work function", "of": {"face": "(1 0 1)", "termination": "half a plane of Zr, with Er at 0.73 Å beneath it as cut"}, "method": {"name": "r²SCAN on a slab", "program": "our DFT code", "known_error": "In our r²SCAN tests on four faces of Fe and Ni, work functions were 0.25 to 1.0 eV too low, and Fe's mean surface energy matched measurement; other magnets' are untested."}, "notes": ["The slab was started in the crystal's magnetic order, and no other was tried at the face.", "The surface stress is rough: in our test on one face of a metal, it went from 0.8 to 1.9 N/m with the mesh and the thickness.", "The cut leaves half of one plane on each side, and a face that ends in a whole plane can have very different values.", "The slab is bare and stoichiometric. A learned potential (PET-OMat) chose its cut and starting positions, from which r²SCAN relaxed it. A reconstruction may have been missed, and no other thickness was tried.", "The values leave out spin–orbit coupling.", "The remaining notes are on the crystal's structure and ground state.", "Er is calculated as trivalent, with its 4f electrons held in the core, so their moment and levels are left out. Its PAW file is pslibrary's, regenerated with an added f projector that was set by agreement with VASP.", "The ground state's values with spin–orbit coupling are our DFT code's without it, plus the changes that VASP finds in r²SCAN, since our DFT code can't add it with our PAW files that hold 4f electrons in the core."], "caution": "Some of these results are doubtful; see the notes after them.", "structure": {"cell": {"a": 4.252, "c": 16.484}, "sites": [["Er", "4e", 0, 0, 0.1761], ["Zr", "4c", 0, 0.5, 0], ["Sb", "4e", 0, 0, 0.3655]], "relaxed_in": "r²SCAN", "starting_structure": "a calculated one from the Materials Project", "slab": {"atoms": 36, "thickness_A": 12.4, "surface_cell": {"a": 4.25, "b": 17.02, "gamma": 90.0}}}, "values": {"surface_energy_J_per_m2": 1.51, "work_function_eV": 3.12, "tensile_surface_stress_averaged_over_directions_N_per_m": 1.0, "outer_atoms_move_out_from_slab_middle_A": {"Zr": -0.2}}, "ground_state": {"method": "r²SCAN", "program": "our DFT code", "energy_above_hull_meV_per_atom": 0, "magnetic_order_without_4f_moments": "ferromagnetic", "kind_of_order_is_decided_in_this_method": false}, "notes_on_the_results": {"notes": ["Those differ slightly, which adds to the error of any difference between the runs, and can by itself fail a check.", "The cut breaks 11.1 Er–Sb (3.08 Å), 11.1 Er–Zr (3.60 Å), 5.5 Er–Er (3.87 Å), 5.5 Zr–Sb (3.07 Å) and 5.5 Zr–Zr (3.01 Å) bonds per nm², for the two new faces together.", "Another cut of this face gives 1.41 J/m², as the mean of its two sides.", "Another cut of this face gives 1.47 J/m², as the mean of its two sides.", "The remaining notes are on the crystal's structure and ground state.", "The magnetic order is undecided, since the lowest states are too close to rank with confidence. DFT often gives a metal weak moments, outside its 4f shells, that the real one lacks, so this one's may not be real. In the real crystal, ordered 4f spins can induce such weak moments, and set their order."]}, "run_times": {"this_property": ["The learned potential PET-OMat, first guess at the structure, which DFT may not use (6 atoms): 9 s on 4 vCPUs (AMD EPYC).", "The learned potential PET-OMat, screening and relaxations of candidate slabs, 3 runs (at most 96 atoms): from 26 s (1 face) to 1.7 min (12 faces) on 16 vCPUs (AMD EPYC), summing to 2.7 min.", "Our DFT code, r²SCAN relaxation in a fixed cell, 5 runs (spin-polarised, cell with vacuum): from 32 s (12 atoms, 81 k-points, 4 steps) to 13 min (36 atoms, 27 k-points, 6 steps) on 16 vCPUs (Intel Xeon), summing to 26 min.", "Our DFT code, r²SCAN single point, 2 runs: 61 s (12 atoms, 169 k-points, cell with vacuum) and 81 s (6 atoms, 1,352 k-points) on 4 vCPUs (Intel Xeon).", "Our DFT code, r²SCAN single point, 15 runs (spin-polarised): from 73 s (6 atoms, 1,352 k-points) to 26 min (36 atoms, 52 k-points, cell with vacuum) on 16 vCPUs (Intel Xeon), summing to 1.8 h.", "Our DFT code, r²SCAN relaxation in a fixed cell (18 atoms, 45 k-points, spin-polarised, cell with vacuum, 5 steps): 26 min on 16 vCPUs (Intel Xeon).", "Our DFT code, r²SCAN relaxation in a fixed cell (36 atoms, 27 k-points, spin-polarised, cell with vacuum, 5 steps): 68 min on 32 vCPUs (Intel Xeon).", "Our DFT code, r²SCAN relaxation in a fixed cell, with its SCF unconverged (36 atoms, 27 k-points, spin-polarised, cell with vacuum): 19 min on 16 vCPUs (Intel Xeon).", "Together these used 85 vCPU-hours.", "These runs were for 6 cuts of its faces together."]}}